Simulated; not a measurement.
{"title": "A matched pair for the selective deposition of Ru: RuO₄, with Hhfac as the inhibitor, on TiN(100) and on SiO₂", "precursor": "RuO₄ [ruthenium tetroxide]", "inhibitor": "Hhfac [hexafluoroacetylacetone (enol)]", "co-reactant": "H₂ [hydrogen]", "series": ["Selective deposition: each precursor, after Hhfac [hexafluoroacetylacetone (enol)], on two surfaces. The first is bare TiN(100), and the second is amorphous SiO₂ with 4.1 OH per nm²", "Selective deposition: RuO₄ [ruthenium tetroxide], after each inhibitor, on two surfaces. The first is bare TiN(100), and the second is amorphous SiO₂ with 4.1 OH per nm²"], "method": "Plane-wave PAW DFT, on periodic slabs. Learned potentials quenched any glass and proposed the poses and paths, and r²SCAN+rVV10 refined the lowest, so it gives the structures, bond lengths and charges. The other functionals' energies are single points on those structures, with hybrids only where the slab has a gap. A lower pose or path may exist, and only a few sorts of first reaction were searched. On a layer those were up to three sorts at what is left of the surface, and one attack on the inhibitor.", "known_errors": "Such calculations failed our test of whether they predict a measured selectivity. A kinetic rule, which we fixed beforehand, turned their energies into a call of growth on one surface, on the other, or with no selectivity. It was right for 22 of 50 published cases (44%), where always saying “no selectivity” is right for 25. Of the 25 selective cases it got 6 and had 3 backwards, and it called 9 of the other 25 selective. Where all the functionals agreed it was right for 19 of 38. On 24 further cases it got 11, as does that same guess. This tests the slabs, the energies and that rule together, and says nothing of any one energy's accuracy. The simpler comparisons of rates that are given here weren't tested themselves, and neither they nor the methods' agreement should be read as a forecast of whether or where a film grows. Each surface is one small, ideal patch, which is taken to stay as it is. A rate is that of the most reactive site that was found, however scarce, so a face with few such sites can seem as reactive as one with many. Steps, grain boundaries, dirt, later reactions, the precursor's decomposition in the gas and the growth of nuclei are left out, so a ratio of first steps' rates isn't a film's selectivity. This method's transition states missed our check against measurements: r²SCAN+rVV10 put 18 of 19, mostly of small molecules on silicon and metals, lower against the gas than experiments do, and was off by 0.38 eV on average (76% of their mean size, or 3.7 decades in a rate at 250 °C), and rev-vdW-DF2 by 0.30 eV (59%). A second check judged r²SCAN+rVV10's mean errors by pass marks that we fixed beforehand. Its measurements are mostly of small molecules, and its desorptions mostly of weakly bound ones, near 200 K. The 55 free-energy barriers to desorption from metals were 22% off, mostly too high, which passes, but is no better than guessing one value for all (rev-vdW-DF2 was 30% off, mostly too low, and misses). Without Au and Ag r²SCAN+rVV10's error is 32%, which would miss. The 31 on bare oxides and graphite were 18% off, which passes (rev-vdW-DF2 was 29% off, and misses). The 20 prefactors of desorption were 1.5 decades off, mostly too high, which only just passes, but is no better than guessing one value for all. The 16 free-energy barriers to a first reaction on metals were 26% off, mostly too low, which misses (rev-vdW-DF2 was 26% off, mostly too low, and misses). The 14 free-energy barriers to a layer's decomposition on metals were 51% off, mostly too high, which misses, and is no better than guessing one value for all (rev-vdW-DF2 was 50% off, and misses). The worst was four times too high, in a perfect layer that left its fragments no free site, and 3 more layers gave no value. The 10 chances that a precursor reacts at a collision were 4.2 decades off, too high in 8, which misses, and is no better than guessing one value for all (rev-vdW-DF2 was 4.0 decades off, too high in 8, and misses). About half of those references are our estimates from the dose that saturates a face, whereas the calculation is for its best site. The 12 chances that H₂ or CH₄ reacts at a collision with a metal were 1.6 decades off, too high in 12, which passes (rev-vdW-DF2 was 1.0 decades off, too high in 10, and passes). The 43 full layers' densities were 27% off, which misses. On metals the outcome was right for 42 of 43 molecules that react on heating, and 18 of 27 that leave whole, which misses. Another 5 of its slowest cases hadn't ended. No rate was checked for a precursor of Mo, Ru or Hf, on a native oxide, or for any precursor on a layer. The SiO₂ slab isn't in its lowest form. The values here count from the slab as it was prepared, unless they say otherwise.", "definitions": "Energies are electronic ones, in eV, with no zero-point term. A binding energy, a top and a reaction energy count from the surface and the molecule apart, and are negative where they lie lower. A reaction's top is its highest saddle, or what stands in for one, and its products may lie higher still. Its barrier is that top above the whole molecule's bound state, as it's given. No barrier was searched between that state and the gas or a path's start, so the desorption barrier is taken as the binding's size. A reaction's values are those of the site where its path was followed, and its product may lie lower at another. A table of the fastest reaction's rates takes each method's own fastest at each temperature. But on a layer each reaction's way in from the gas was followed too, and gives the top where it's the harder step. A layer's loss counts from the intact layer, with any co-reactant apart. It's that of one of the better-held molecules, so a weaker one may go sooner, and the last ones later. A method that has no value for it is given r²SCAN+rVV10's in the fates. Those and the uptakes are a freshly dosed layer's, before any co-reactant. A star marks what is bound to the surface, and ·H a molecule or ligand that has taken up a hydrogen.", "rates": {"about": "Rates are by transition-state theory, from each named method's energies on r²SCAN+rVV10's structures, with a value for each temperature. The spread is the range of the methods' logarithms. rev-vdW-DF2 and optB88-vdW are close kin, so their agreement shows little. Gases are ideal, with their translation, rigid rotation, symmetry number and spin. Calculated vibrations are r²SCAN+rVV10's harmonic ones, of the whole molecule and of the surface's light atoms that it engages. A small imaginary one counts as real, and any under 50 cm⁻¹ is raised to that. Estimated vibrations come from a rule of ours, which turns a gas's rigid motions into soft vibrations and is fitted to calculated ones, so their prefactors are only typical ones. On 919 calculated states, most of them outside that fit, it misses the free energy's thermal part by 12% on average (about 13-fold in a rate at 280 °C), and by far more with bulky ligands, so it's shifted to match a like calculated state where there is one. Every site is taken to cover 0.2 nm², to match the calculated one, to ignore its neighbours and to trap each molecule that strikes it while it's empty. Desorption follows from that by detailed balance. “At once” marks a constant over kT/h, about 10¹³ s⁻¹, where this theory fails and no spread is given. A reaction's rate is how fast an unreacted site is converted for good, if that were its only reaction. A product can fall back until its by-product leaves, or until a further step uses it up, which is assumed to take a second. Only the time that a site spends unreacted is counted, so a rate can exceed that step's. A layer's group that leaves as a molecule counts as lost only once it's in the gas. An H atom that splits off an arriving molecule on a metal is assumed not to return. The rate includes the wait for a molecule, so it can't exceed the collisions, and methods that all reach that limit may still differ on the barrier. Tunnelling, other conformers and a weakly bound molecule's free gliding are left out, so the spread isn't the whole error. These are single steps on an ideal face, and not rates of growth.", "celsius": [150, 250, 350], "pressures_Pa": {"precursor": 10, "inhibitor": 100, "co-reactant": 100}}, "surfaces": {"TiN(100)": {"is": "bare TiN(100)", "work_function_eV": {"r²SCAN+rVV10": 2.79}}, "SiO₂": {"is": "amorphous SiO₂ with 4.1 OH per nm²", "note": "This is one patch of 1.5 nm² of one glass, whose sites differ from each other and from other patches'. It has strained small rings, and hollows about 5 Å deep.", "slab's_band_edges_from_the_vacuum_eV": {"r²SCAN+rVV10": {"highest_filled": -8.15, "lowest_empty": -1.93}, "HSE06-D3(BJ)": {"highest_filled": -9.09, "lowest_empty": -1.75}}}}, "precursor_on_the_clean_surfaces": {"TiN(100)": {"cell": "1.16 nm², 104 atoms before the gas, 3×3 k-points and 540 eV", "doubts": ["Some of these results are doubtful; see the notes after them."], "whole_molecule": {"held_by": "4 bonds between its O and the face's Ti and 1 bond between its Ru and the face's N", "shortest_distances_Å": {"its O to the face's Ti": 1.73, "its Ru to the face's N": 1.98}, "its_most_stretched_bond": "Ru–O, by 22%", "bader_charge_of_the_bound_molecule_e": -2.63, "binding_energy_eV": {"r²SCAN+rVV10": -8.75, "rev-vdW-DF2": -7.29, "optB88-vdW": -7.72, "spread": "1.46 eV (17%)"}, "vibrations": "calculated", "desorption": {"log10_prefactor_per_second_at_250_C": 17.5, "log10_rate_constant_per_second": {"r²SCAN+rVV10": [-85.8, -66.1, -52.7], "rev-vdW-DF2": [-68.4, -51.9, -40.8], "optB88-vdW": [-73.5, -56.1, -44.3], "spread": [17.4, 14.2, 11.9]}}}, "fastest_reaction_by_r²SCAN+rVV10_at_250_C": {"equation": "RuO₄ → RuO₂* + O* + O*, in which further bonds part too", "doubts": ["Some of these results are doubtful; see the notes after them."], "sort": "scission of its Ru–O bond", "lengths_at_its_top_Å": {"Ru–O, parting": 2.93}, "bader_charge_of_the_gas's_atoms_at_its_end_e": -3.13, "barrier_eV": {"r²SCAN+rVV10": 1.77, "rev-vdW-DF2": 1.67, "optB88-vdW": 1.65, "spread": "0.12 eV (7%)"}, "top_eV": {"r²SCAN+rVV10": -6.99, "rev-vdW-DF2": -5.62, "optB88-vdW": -6.07, "spread": "1.37 eV (20%)"}, "reaction_energy_eV": {"r²SCAN+rVV10": -7.85, "rev-vdW-DF2": -6.43, "optB88-vdW": -6.95, "spread": "1.42 eV (18%)"}, "vibrations": "calculated", "log10_prefactor_per_second_at_250_C": 12.9, "notes_on_the_results": {"doubts": ["By r²SCAN+rVV10 at 250 °C its product mostly falls back, so its rate rests on the assumed further step, and would be higher if that is quicker.", "One of its bonds parts where no saddle was located, so its saddle is that of another stage.", "Bonds other than its own changed too, and the energies include that."]}}, "log10_rate_of_the_fastest_reaction_per_site_per_second": {"r²SCAN+rVV10": [-10.1, -8.1, -6.7], "rev-vdW-DF2": [-9.6, -7.7, -6.3], "optB88-vdW": [-8.6, -6.8, -5.6], "spread": [1.5, 1.3, 1.1]}, "notes_on_the_results": {"doubts": ["The bound molecule has a bond far longer than in the gas (Ru–O, by 22%), so it's only loosely called whole."]}}, "SiO₂": {"cell": "1.45 nm², 101 atoms before the gas, 1×1 k-points and 540 eV", "whole_molecule": {"held_by": "no bond or hydrogen bond, going by distances", "shortest_distances_Å": {"its Ru to the face's O": 3.24}, "bader_charge_of_the_bound_molecule_e": -0.02, "binding_energy_eV": {"r²SCAN+rVV10": -0.64, "rev-vdW-DF2": -0.49, "optB88-vdW": -0.7, "HSE06-D3(BJ)": -0.7, "ωB97M-V": -0.62, "spread": "0.21 eV (33%)"}, "vibrations": "calculated", "desorption": {"log10_prefactor_per_second_at_250_C": 15.2, "log10_rate_constant_per_second": {"r²SCAN+rVV10": [8.9, 10.1, 10.9], "rev-vdW-DF2": [10.6, 11.5, 12.1], "optB88-vdW": [8.2, 9.5, 10.4], "HSE06-D3(BJ)": [8.2, 9.6, 10.5], "ωB97M-V": [9.1, 10.3, 11.1], "spread": [2.4, 2.0, 1.7]}}}, "fastest_reaction_by_r²SCAN+rVV10_at_250_C": {"equation": "O–H* + RuO₄ → O–RuO₃(OH)*", "doubts": ["Some of these results are doubtful; see the notes after them."], "sort": "addition of the face's O–H to its oxo ligand", "lengths_at_its_top_Å": {"O–H, parting": 1.39, "H–O, forming": 1.07, "Ru–O, forming": 2.22}, "bader_charge_of_the_gas's_atoms_at_its_end_e": -0.1, "barrier_eV": {"r²SCAN+rVV10": 1.28, "rev-vdW-DF2": 1.2, "optB88-vdW": 1.24, "HSE06-D3(BJ)": 1.5, "ωB97M-V": 1.59, "spread": "0.39 eV (30%)"}, "top_eV": {"r²SCAN+rVV10": 0.64, "rev-vdW-DF2": 0.71, "optB88-vdW": 0.53, "HSE06-D3(BJ)": 0.81, "ωB97M-V": 0.97, "spread": "0.44 eV (69%)"}, "reaction_energy_eV": {"r²SCAN+rVV10": 0.51, "rev-vdW-DF2": 0.62, "optB88-vdW": 0.41, "HSE06-D3(BJ)": 0.64, "ωB97M-V": 0.67, "spread": "0.26 eV (51%)"}, "vibrations": "calculated", "log10_prefactor_per_second_at_250_C": 11.0, "notes_on_the_results": {"doubts": ["By r²SCAN+rVV10 at 250 °C its product mostly falls back, so its rate rests on the assumed further step, and would be higher if that is quicker."]}}, "log10_rate_of_the_fastest_reaction_per_site_per_second": {"r²SCAN+rVV10": [-19.1, -17.8, -16.9], "rev-vdW-DF2": [-20.4, -18.8, -17.7], "optB88-vdW": [-17.9, -16.8, -16.0], "HSE06-D3(BJ)": [-20.7, -19.1, -17.9], "ωB97M-V": [-21.1, -19.4, -18.2], "spread": [3.2, 2.6, 2.2]}}}, "inhibitor_on_the_clean_surfaces": {"TiN(100)": {"cell": "1.16 nm², 104 atoms before the gas, 3×3 k-points and 570 eV", "whole_molecule": {"held_by": "2 bonds between its O and the face's Ti and 1 bond between its C and the face's Ti", "shortest_distances_Å": {"its O to the face's Ti": 2.01, "its C to the face's Ti": 2.32}, "its_most_stretched_bond": "C–O, by 12%", "bader_charge_of_the_bound_molecule_e": -1.39, "binding_energy_eV": {"r²SCAN+rVV10": -3.35, "rev-vdW-DF2": -2.72, "optB88-vdW": -3.03, "spread": "0.63 eV (19%)"}, "vibrations": "calculated", "desorption": {"log10_prefactor_per_second_at_250_C": 19.3, "log10_rate_constant_per_second": {"r²SCAN+rVV10": [-19.8, -12.3, -7.3], "rev-vdW-DF2": [-12.3, -6.2, -2.2], "optB88-vdW": [-16.1, -9.3, -4.7], "spread": [7.5, 6.1]}}}, "fastest_reaction_by_r²SCAN+rVV10_at_250_C": {"equation": "Hhfac → hfac* + H*, by O–H scission, with the H going to the face's N", "doubts": ["Some of these results are doubtful; see the notes after them."], "sort": "scission of its O–H bond at the face's N", "lengths_at_its_top_Å": {"O–H, parting": 1.22, "H–N, forming": 1.27}, "bader_charge_of_the_gas's_atoms_at_its_end_e": -1.34, "barrier_eV": {"r²SCAN+rVV10": 0.68, "rev-vdW-DF2": 0.74, "optB88-vdW": 0.76, "spread": "0.08 eV (12%)"}, "top_eV": {"r²SCAN+rVV10": -2.66, "rev-vdW-DF2": -1.97, "optB88-vdW": -2.27, "spread": "0.69 eV (26%)"}, "vibrations": "calculated", "log10_prefactor_per_second_at_250_C": 11.9, "notes_on_the_results": {"doubts": ["By r²SCAN+rVV10 at 250 °C its H could return within a second, so its rate holds only if that H is carried off."]}}}, "SiO₂": {"cell": "1.45 nm², 101 atoms before the gas, 1×1 k-points and 570 eV", "whole_molecule": {"held_by": "1 hydrogen bond between its O and the face's H", "shortest_distances_Å": {"its O to the face's H": 1.84}, "bader_charge_of_the_bound_molecule_e": 0.0, "binding_energy_eV": {"r²SCAN+rVV10": -0.92, "rev-vdW-DF2": -0.8, "optB88-vdW": -1.08, "HSE06-D3(BJ)": -0.84, "ωB97M-V": -0.91, "spread": "0.28 eV (30%)"}, "vibrations": "calculated", "desorption": {"log10_prefactor_per_second_at_250_C": 18.2, "log10_rate_constant_per_second": {"r²SCAN+rVV10": [8.7, 10.5, 11.8], "rev-vdW-DF2": [10.1, 11.7, 12.7], "optB88-vdW": [6.8, 9.0, 10.5], "HSE06-D3(BJ)": [9.7, 11.3, 12.4], "ωB97M-V": [8.8, 10.6, 11.8], "spread": [3.3, 2.7, 2.2]}}}, "fastest_reaction_by_r²SCAN+rVV10_at_250_C": {"equation": "OH* + Hhfac → hfac* + H₂O", "sort": "condensation of its O–H with the face's O–H group", "lengths_at_its_top_Å": {"O–H, parting": 1.34, "Si–O, parting": 1.76, "H–O, forming": 1.1, "Si–O, forming": 2.14}, "barrier_eV": {"r²SCAN+rVV10": 1.14, "rev-vdW-DF2": 1.18, "optB88-vdW": 1.2, "HSE06-D3(BJ)": 1.27, "ωB97M-V": 1.27, "spread": "0.13 eV (11%)"}, "top_eV": {"r²SCAN+rVV10": 0.22, "rev-vdW-DF2": 0.39, "optB88-vdW": 0.13, "HSE06-D3(BJ)": 0.43, "ωB97M-V": 0.36, "spread": "0.30 eV (136%)"}, "reaction_energy_with_the_by_product_in_the_gas_eV": {"r²SCAN+rVV10": 0.0, "rev-vdW-DF2": 0.1, "optB88-vdW": -0.19, "HSE06-D3(BJ)": 0.01, "ωB97M-V": -0.12, "spread": "0.29 eV"}, "desorption_barrier_of_the_by_product_eV": {"r²SCAN+rVV10": 0.39, "rev-vdW-DF2": 0.31, "optB88-vdW": 0.36, "HSE06-D3(BJ)": 0.31, "ωB97M-V": 0.35, "spread": "0.08 eV (21%)"}, "vibrations": "calculated", "log10_prefactor_per_second_at_250_C": 10.7}, "other_reactions": [{"equation": "Hhfac → hfac* + H*, by O–H scission, opening one of the face's Si–O bonds", "r²SCAN+rVV10": {"top_eV": 0.11}, "notes_on_the_results": {"doubts": ["At 250 °C its product mostly falls back."]}}]}}, "inhibitor_layers": {"TiN(100)": {"form": "a layer of C₅HO₂F₆ from Hhfac, held by O–Ti bonds (Hhfac → C₅HO₂F₆* + ½ H₂)", "doubts": ["Some of these results are doubtful; see the notes after them."], "molecules_in_the_cell": 5, "molecules_per_nm2": 2.8, "height_Å": 5.3, "bonds_to_the_face": {"O–Ti": {"for_each_molecule": 2.0, "mean_Å": 1.95}, "F–Ti": {"for_each_molecule": 0.2, "mean_Å": 2.37}}, "share_of_the_face_hidden_from_above": 0.97, "widest_opening_from_above_Å": 1.1, "widest_opening_with_one_missing_Å": 2.9, "energy_of_adding_the_first_eV": {"r²SCAN+rVV10": -3.36, "rev-vdW-DF2": -2.62, "optB88-vdW": -3.01, "spread": "0.74 eV (22%)"}, "loss_by_H₂": {"equation": "C₅HF₆O₂* + H₂ → Hhfac + H*", "doubts": ["Some of these results are doubtful; see the notes after them."], "top_eV": {"r²SCAN+rVV10": 1.35, "rev-vdW-DF2": 1.41, "optB88-vdW": 1.41, "spread": "0.06 eV (4%)"}, "reaction_energy_with_the_by_product_in_the_gas_eV": {"r²SCAN+rVV10": 2.77, "rev-vdW-DF2": 2.21, "optB88-vdW": 2.76, "spread": "0.56 eV (20%)"}, "vibrations": "calculated", "log10_rate_per_molecule_per_second": {"r²SCAN+rVV10": [-23.2, -16.7, -12.4], "rev-vdW-DF2": [-16.5, -11.6, -8.9], "optB88-vdW": [-23.0, -16.6, -12.3], "spread": [6.7, 3.5]}, "notes_on_the_results": {"doubts": ["Its saddle is DFT's version of a proposed path's top, and wasn't joined to the reactants and the product, so a higher one may lie on the way.", "The layer is crowded, in that its weakest molecule gains 1.2 eV less than a lone one in r²SCAN+rVV10. Any one molecule's loss can relieve that, so a fast loss may only thin the layer."]}}, "notes_on_the_results": {"doubts": ["The program warned of the cell with 6 molecules (density in vacuum)."]}}, "SiO₂": {"form": "a layer of C₅HO₂F₆ from Hhfac, held by O–Si bonds, in place of some of the face's OH (Hhfac + OH* → C₅HO₂F₆* + H₂O)", "molecules_in_the_cell": 4, "molecules_per_nm2": 2.8, "bonds_to_the_face": {"O–Si": {"for_each_molecule": 1.0, "mean_Å": 1.66}}, "hydrogen_bonds": {"the face's O–H to its O": {"for_each_molecule": 0.5, "mean_Å": 1.79}}, "share_of_the_face_hidden_from_above": 0.89, "widest_opening_from_above_Å": 2.5, "widest_opening_with_one_missing_Å": 3.8, "face's_protons_left_in_the_cell": {"O–H": 2}, "energy_of_adding_the_first_eV": {"r²SCAN+rVV10": 0.0, "rev-vdW-DF2": 0.1, "optB88-vdW": -0.19, "HSE06-D3(BJ)": 0.01, "ωB97M-V": -0.12, "spread": "0.29 eV"}, "notes_on_the_results": {"doubts": ["By r²SCAN+rVV10 this form wouldn't be taken up in 100 s at 100 Pa and then stay for a second, between 100 and 300 °C, so the layer may not form.", "At 200 °C, with the inhibitor at 100 Pa and what it gives off at 0.1 Pa, this layer's free energy is about 0.9 eV a cell above that of a layer of 1 molecule, by r²SCAN+rVV10 and a lone molecule's thermal terms. So it would fill only with more of the inhibitor, or less of that gas."]}}}, "precursor_on_a_full_layer": {"SiO₂": "It wasn't calculated, since this layer isn't shown to stay at any of these temperatures, by any of the methods."}, "precursor_on_a_layer_with_one_molecule_missing": {"TiN(100)": {"cell": "1.78 nm², with 216 atoms in the slab and its layer, 2×2 k-points and a cutoff of 570 eV", "whole_molecule": {"held_by": "bonding of its O to the face's Ti and bonding of its Ru to the face's N", "shortest_distances_Å": {"its O to the face's Ti": 1.74}, "height_of_its_Ru_above_the_undisturbed_layer's_highest_heavy_atom_Å": -3.4, "bader_charge_of_the_bound_molecule_e": -2.36, "binding_energy_eV": {"r²SCAN+rVV10": -7.7, "rev-vdW-DF2": -6.21, "optB88-vdW": -6.69, "spread": "1.49 eV (19%)"}, "vibrations": "estimated", "desorption": {"log10_prefactor_per_second_at_250_C": 17.8, "log10_rate_constant_per_second": {"r²SCAN+rVV10": [-73.6, -56.1, -44.2], "rev-vdW-DF2": [-55.8, -41.7, -32.2], "optB88-vdW": [-61.6, -46.4, -36.1], "spread": [17.8, 14.4, 12.0]}}}, "reactions": "No further reaction was searched, since in the learned potential the precursor reacts freely with the face itself. The products of scission of its Ru–O bond didn't keep their bonds as DFT relaxed them."}, "SiO₂": "It wasn't calculated, since this layer isn't shown to stay at any of these temperatures, by any of the methods."}, "run_times": {"about": "Measured hours of all the calculations that this pair draws on, most of which other records share. A card is a GPU.", "programs": ["dft", "dft", "PET-MAD-S 1.6.0", "simple-dftd3 1.7"], "r²SCAN+rVV10": {"core_hours": 2646.7}, "rev-vdW-DF2": {"core_hours": 128.69}, "optB88-vdW": {"core_hours": 132.94}, "HSE06-D3(BJ)": {"core_hours": 0.12, "card_hours": 0.11}, "ωB97M-V": {"core_hours": 0.29, "card_hours": 0.26}, "searches, and other runs": {"core_hours": 533.85, "card_hours": 0.22}}}